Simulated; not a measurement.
{"formula": "V2Rh6Pt", "space_group": "C2/m", "property": "orbital make-up of the electronic states", "method": {"name": "r²SCAN, with Löwdin's projections of the states", "program": "our DFT code", "known_error": "In our tests on 61 crystals, our DFT code and VASP agreed within 0.05 eV on a centre and 1 point on a share nine times in ten, but another choice of orbitals often changes a share by 10 to 60% of itself, and typically moves a centre by 0.1 eV, or by 0.3 for an early metal's d and 0.7 for a metal's p."}, "notes": ["Our DFT code projects the states on free atoms' orbitals, made orthogonal by Löwdin's method, and our own script averages over energy, so counts and shares are approximate.", "A shell's centre is the mean energy of the middle 80% of its filled states, over all its element's atoms, and its marks are the means around their 10% and 90% points. Its count includes its share of the bonds, so a formally empty shell has one too.", "Energies are from the Fermi level, and states are counted down to −12 eV, or −17 for V 3d. A shell may have gaps between its marks, so its centre is a mean and needn't be a level. Weight in a distant band can pull a mark far out, and the centre too.", "Densities of states are of both spins, and are converged to about 5%, except beside narrow peaks and in dips. Those at the Fermi level are averaged over about 0.1 eV, so beside a steep edge they take in its tail.", "The rest of the states lies in shells that aren't named, such as most elements' outer s, or in no orbital, as between the atoms. Most metals' empty p shells aren't projected on, so their neighbours' counts and shares take in part of that weight.", "These states are calculated without spin–orbit coupling, which would split Pt 5d."], "values": {"filled_shells": {"V 3d": {"electrons_per_atom": 3.7, "centre_eV": -2.22, "lower_mark_eV": -5.2, "upper_mark_eV": -0.4}, "Rh 4d": {"electrons_per_atom": 8.2, "centre_eV": -3.08, "lower_mark_eV": -5.4, "upper_mark_eV": -0.8}, "Pt 5d": {"electrons_per_atom": 8.8, "centre_eV": -4.19, "lower_mark_eV": -5.9, "upper_mark_eV": -1.2}}, "states_at_the_fermi_level_per_eV_per_atom": 1.08, "mean_states_per_eV_per_atom_in_ranges_from_the_fermi_level": {"−1.5 to 0 eV": 1.15, "−0.3 to 0 eV": 0.99, "0 to 0.3 eV": 0.97, "0 to 1.5 eV": 1.16}, "shares_at_the_fermi_level_percent": {"Rh 4d": 58, "V 3d": 25, "Pt 5d": 9, "the rest": 7}, "states_at_the_fermi_level_per_eV_per_atom_of_its_element": {"V 3d": 1.22, "Rh 4d": 0.94, "Pt 5d": 0.9}}, "structure": {"cell": {"a": 8.428, "b": 3.839, "c": 8.008, "beta": 107.96}, "sites": [["V", "4i", 0.3298, 0, 0.7751], ["Rh", "4i", 0.0022, 0, 0.6678], ["Rh", "4i", 0.3324, 0, 0.449], ["Rh", "4i", 0.3352, 0, 0.1123], ["Pt", "2a", 0, 0, 0]], "relaxed_in": "r²SCAN", "starting_structure": "a calculated one from the Alexandria database"}, "ground_state": {"method": "r²SCAN", "program": "our DFT code", "energy_above_hull_meV_per_atom": 77, "magnetic_order": "none"}, "notes_on_the_results": {"notes": ["Within 1.5 eV of the Fermi level the density of states, per eV and atom and averaged over about 0.1 eV, is highest (1.92) at the upper end of that range. Within 1.5 eV of the Fermi level it is lowest (0.91) at +0.20 eV."]}, "run_times": {"this_property": ["Our DFT code, r²SCAN single point with density of states (9 atoms, 500 k-points, 3,249-point k-mesh for the density of states): 65 s on 16 vCPUs (AMD EPYC)."]}}